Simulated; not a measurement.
{"formula": "V2Ni5Pt2", "space_group": "P-1", "property": "orbital make-up of the electronic states", "method": {"name": "r²SCAN, with Löwdin's projections of the states", "program": "our DFT code", "known_error": "In our tests on 61 crystals, our DFT code and VASP agreed within 0.05 eV on a centre and 1 point on a share nine times in ten, but another choice of orbitals often changes a share by 10 to 60% of itself, and typically moves a centre by 0.1 eV, or by 0.3 for an early metal's d and 0.7 for a metal's p."}, "notes": ["Our DFT code projects the states on free atoms' orbitals, made orthogonal by Löwdin's method, and our own script averages over energy, so counts and shares are approximate.", "A shell's centre is the mean energy of the middle 80% of its filled states, over all its element's atoms, and its marks are the means around their 10% and 90% points. Its count includes its share of the bonds, so a formally empty shell has one too.", "Energies are from the Fermi level, and states are counted down to −12 eV, or −17 for V 3d. A shell may have gaps between its marks, so its centre is a mean and needn't be a level. Weight in a distant band can pull a mark far out, and the centre too.", "Densities of states are of both spins, and are converged to about 5%, except beside narrow peaks and in dips. Those at the Fermi level are averaged over about 0.1 eV, so beside a steep edge they take in its tail.", "The rest of the states lies in shells that aren't named, such as most elements' outer s, or in no orbital, as between the atoms. Most metals' empty p shells aren't projected on, so their neighbours' counts and shares take in part of that weight.", "These states are calculated without spin–orbit coupling, which would split Pt 5d."], "caution": "The crystal's structure or ground state is in some doubt; see the notes after the results.", "structure": {"cell": {"a": 4.414, "b": 4.486, "c": 5.782, "alpha": 83.41, "beta": 75.09, "gamma": 80.06}, "sites": [["V", "2i", 0.4331, 0.8817, 0.2345], ["Ni", "1a", 0, 0, 0], ["Ni", "2i", 0.0995, 0.226, 0.5639], ["Ni", "2i", 0.225, 0.4323, 0.106], ["Pt", "2i", 0.3298, 0.6791, 0.6758]], "relaxed_in": "r²SCAN", "starting_structure": "a calculated one from the Alexandria database"}, "values": {"filled_shells": {"V 3d": {"electrons_per_atom": 3.9, "centre_eV": -2.35, "lower_mark_eV": -5.3, "upper_mark_eV": -0.4}, "Ni 3d": {"electrons_per_atom": 8.8, "centre_eV": -1.94, "lower_mark_eV": -4.0, "upper_mark_eV": -0.6}, "Pt 5d": {"electrons_per_atom": 8.9, "centre_eV": -4.45, "lower_mark_eV": -6.0, "upper_mark_eV": -1.4}}, "states_at_the_fermi_level_per_eV_per_atom": 0.89, "mean_states_per_eV_per_atom_in_ranges_from_the_fermi_level": {"−1.5 to 0 eV": 1.59, "−0.3 to 0 eV": 1.14, "0 to 0.3 eV": 0.84, "0 to 1.5 eV": 1.02}, "shares_at_the_fermi_level_percent": {"Ni 3d": 50, "V 3d": 30, "Pt 5d": 10, "the rest": 10}, "states_at_the_fermi_level_per_eV_per_atom_of_its_element": {"V 3d": 1.22, "Ni 3d": 0.8, "Pt 5d": 0.39}}, "ground_state": {"method": "r²SCAN", "program": "our DFT code", "energy_above_hull_meV_per_atom": 93, "magnetic_order": "antiferromagnetic", "kind_of_order_is_decided_in_this_method": false}, "notes_on_the_results": {"notes": ["Within 1.5 eV of the Fermi level the density of states, per eV and atom and averaged over about 0.1 eV, is highest (2.17) at the lower end of that range. Within 1.5 eV of the Fermi level it is lowest (0.80) at +0.35 eV.", "The remaining notes are on the crystal's structure and ground state.", "The magnetic order is undecided, since the lowest states are too close to rank with confidence. DFT often gives a metal weak moments that the real one lacks, so this one's may not be real."]}, "run_times": {"this_property": ["Our DFT code, r²SCAN single point with density of states (18 atoms, 256 k-points, 1,350-point k-mesh for the density of states, spin-polarised): 4.6 min on 16 vCPUs (AMD EPYC)."]}}